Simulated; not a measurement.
{"property": "capture of carriers at a defect's level", "host": "Hf₀.₅Zr₀.₅O₂ in hafnia's polar orthorhombic form, with Hf and Zr in alternate (001) planes", "formula": "HfZrO4", "space_group": "Pc", "defect": "a vacancy of O next to a vacancy of O", "symbol": "v_O–v_O", "level": "(-1/-2)", "lies_on": "site 3 of O's 4 kinds (2 Hf and 2 Zr at a mean 2.19 Å in the crystal) and site 3 of O's 4 kinds (2 Hf and 2 Zr at a mean 2.19 Å in the crystal)", "method": "Every value is calculated by DFT, and not measured, in our plane-wave PAW DFT code. Each is under its method's name: the screened hybrid HSE06; DD-r²SCAN, which is r²SCAN with a share of 1/ε∞ = 0.205 of unscreened exact exchange; the middle-range hybrid HISS; or plain r²SCAN, whose gap is too narrow. The cell has 144 sites, on r²SCAN's lattice, with one mean-value k-point and smooth cutoffs centred on 510 eV (HSE06 and HISS) and 540 eV (DD-r²SCAN and r²SCAN). Each charge's start came from a search of many sites, shapes and spins in r²SCAN and HSE06, on an earlier build. HSE06 relaxed those starts. To find two states that a downhill path joins, one charge's structure is then given the other charge and relaxed. Each method relaxed both states at those spins, and followed each along the line through the minima, with closed shells kept unpolarised. Lower electronic states were searched for at both minima's structures, and not at the other points. The points take a looser SCF tolerance than the default, which moved a test's energy by under 0.2 meV. Where the carrier leaves its orbital on the defect, the difference of the two curves is extended as a straight line. Levels have Kumagai and Oba's correction (Phys. Rev. B 89, 195205), and count from that method's own band edges. The ions beyond the cell are added, as a second vibration that a point charge displaces, to the relaxation energies, Huang–Rhys factors, light, barriers and cross-sections. Cross-sections follow Alkauskas, Yan and Van de Walle (Phys. Rev. B 90, 075202), on each method's anharmonic curves. All take HSE06's electron–phonon coupling with the bands within 26 meV of the edge, uncorrected for the cell's charge, and a point charge's Sommerfeld factor at HSE06's harmonic mean mass. That analysis is by our own code. There is no spin–orbit coupling, dispersion term, vibrational entropy or narrowing of the gap by vibrations.", "lab_check": {"result": "This kind missed most of the marks that were set before it was compared with measurements. Only its levels passed. The figures are HSE06's, mostly for Si, Ge and GaN, and no gate oxide or silicon nitride was checked.", "levels": "Passed in HSE06 and DD-r²SCAN, and missed in the other two. 55 of 57 were found, and missed by 0.13 eV on average (10% of the gap), and by up to 0.67. DD-r²SCAN's missed by 0.13, HISS's by 0.18 and r²SCAN's by 0.28. Differences within a host missed by 0.14 eV, which is 90% of their mean size, though those over 0.2 eV had the right sign in 93% of pairs. The only three in oxides (Ga₂O₃ and ZnO) were all about 0.4 eV too shallow (34 to 71% of their depth). HSE06's gaps of GaN and AlN are 8% too narrow, and the other hybrids' 5 to 16% too wide. Oxides' gaps may be further off.", "relaxation_energies": "Missed. 20 were too large by 0.17 eV on average (53% of the measured mean), as an offset and not a factor, and the other hybrids' were larger still. In GaN about 0.07 eV of that comes from how the measured ones are defined. Changes within a host were good to 28%, and those over 0.1 eV had the right sign in 96% of pairs. Ten phonon energies were 37% too low, largely as they leave out the ions beyond the cell.", "light": "Missed. All 16 energies were too low, by 0.45 eV on average (17%; DD-r²SCAN's missed by 12% and HISS's by 11%) and by up to 1.3 in ZnO, though changes over 0.2 eV within a host all had the right sign. Ten widths in GaN were within 11% on average, but their order was unreliable.", "cross_sections": "Missed badly. 30 of 44 got a value. The 16 that release under three times their relaxation energy were off by a median factor of 10, and by up to 10⁵. The other 14 were off by a median factor of about 6,000, and by up to 10¹⁰ or more, nearly all too low, as were all 7 at attractive centres.", "barriers": "Missed. The cross-sections' own had a value for only 11, which missed by 0.02 eV on average, or as much as their size. Of the 16 classical barriers on the curves, 8 were under 0.1 eV, and the rest were 0.12 to 2.3 eV. So a high barrier or a small cross-section here doesn't show that the real capture is slow."}, "known_error": "A random sample, of 69 levels of 25 defects, was repeated in HSE06 in a cell about twice as large, at one k-point. In gaps over 2 eV the levels moved by 0.3% of the gap on average, the relaxation energies by 1.5% of their mean and the barriers by 5% of theirs. In narrower gaps those were 1.3%, 7% and 27%, the last mostly in a few cases. Cross-sections typically moved under twofold, but at worst by over 10⁵ (in Ge). By the later, fuller set of those repeats, about one in nine distances between the minima, and one in seven Huang–Rhys factors, moved by 10% or more. Searching 26 crossings in all coordinates changed their barriers by about 20% of their mean, and lowered 5 by over 0.1 eV. In a small cell, VASP's HSE06 repeated 172 sums of the two relaxation energies to 0.3% of their mean in the wider gaps, and to 0.5% in the narrower. In one more it ended in another electronic state, and was 55% higher. A barrier that rests on an extended curve is rough. Searching 61 defects again, with three times the random moves, found a lower state at 7 of their 183 stable charges (4%).", "definitions": "Q is the mass-weighted distance along the straight line from the higher charge's minimum (x = 0) to the lower's (x = 1). A charge's relaxation energy is its energy at the other's structure above its own minimum. Its phonon energy is from the cell's curvature along Q about that minimum, and its Huang–Rhys factor counts the phonons in its relaxation. A barrier on the curves is the least classical energy at which the two states meet, with the carrier at its band's edge. Tunnelling or a crossing off the line can make a real activation energy far lower, and a repulsive centre's field adds to it. Marcus's is (released − λ)²/4λ, for the mean relaxation energy λ, where the two are within twofold. A capture is inverted if it releases more than the final charge's relaxation energy. Light's energies are vertical ones, between the level and that band's edge. They're given where they lie in the gap and both charges keep the carrier on the defect, and don't show that it glows. A width is at half height, for a Gaussian. It takes one vibration along the line for all those in the cell, and so is narrower than they would give wherever soft and stiff ones both take part. A cross-section is for direct capture by many phonons alone, into one final structure, and is the coefficient over √(3kT/m), with the density-of-states mass. It leaves out capture through excited or hydrogen-like states, other vibrations, Auger capture and light, so a real one can be far larger. The carrier is taken to be in its band, though many oxides trap holes by themselves. A host's atom between the sites, with an empty site beside it, has sometimes just swung aside by about 1 Å, with its bonds whole. A small v is a vacancy.", "notes_with_values_in_HSE06_unless_they_name_another_method": ["In this host HSE06 traps a hole with no defect, about 0.35 eV from its band's edge. So a defect binds one only by as much as its level is deeper than that.", "Some of these results are doubtful; see the notes after them."], "band_gap_eV": {"HSE06": 5.62, "DD-r²SCAN": 6.33, "HISS": 6.49, "r²SCAN": 4.47}, "level_above_valence_band_eV": {"HSE06": 5.16, "DD-r²SCAN": 5.57, "HISS": 5.91, "r²SCAN": 4.33}, "distance_between_the_minima_u½Å": {"HSE06": 2.37, "DD-r²SCAN": 2.03, "HISS": 2.18, "r²SCAN": 1.97}, "longest_move_of_an_atom_Å": {"HSE06": 0.16, "DD-r²SCAN": 0.13, "HISS": 0.15, "r²SCAN": 0.12}, "part_of_each_relaxation_energy_from_ions_beyond_the_cell_eV": 0.29, "states": [{"charge": -1, "net_spin_μB": 1, "structure_in_HSE06": "A 4-fold site of O is empty. A 4-fold site of O is empty. The two empty sites are 2.66 Å apart.", "relaxation_energy_eV": {"HSE06": 0.68, "DD-r²SCAN": 0.66, "HISS": 0.7, "r²SCAN": 0.61}, "phonon_energy_meV": {"HSE06": 24, "DD-r²SCAN": 28, "HISS": 28, "r²SCAN": 26}, "Huang_Rhys_factor": {"HSE06": 20.0, "DD-r²SCAN": 17.0, "HISS": 18.0, "r²SCAN": 16.0}}, {"charge": -2, "net_spin_μB": 0, "structure_in_HSE06": "A 4-fold site of O is empty. A 4-fold site of O is empty. The two empty sites are 2.66 Å apart.", "relaxation_energy_eV": {"HSE06": 0.63, "DD-r²SCAN": 0.64, "HISS": 0.68, "r²SCAN": 0.53}, "phonon_energy_meV": {"HSE06": 25, "DD-r²SCAN": 28, "HISS": 28, "r²SCAN": 25}, "Huang_Rhys_factor": {"HSE06": 17.0, "DD-r²SCAN": 16.0, "HISS": 18.0, "r²SCAN": 13.0}}], "electron_capture": {"reaction": "v_O–v_O(-1) + e⁻ → v_O–v_O(-2)", "centre": "repulsive", "energy_released_eV": {"HSE06": 0.46, "DD-r²SCAN": 0.76, "HISS": 0.59, "r²SCAN": 0.14}, "barrier_rests_on_an_extended_curve_in": "DD-r²SCAN", "barrier_on_the_curves_eV": {"HSE06": 0.01, "DD-r²SCAN": 0.01, "HISS": 0.0, "r²SCAN": 0.08}, "Marcus's_barrier_eV": {"HSE06": 0.02, "DD-r²SCAN": 0.0, "HISS": 0.0, "r²SCAN": 0.08}, "emitted_light_eV": {"DD-r²SCAN": 0.12}, "absorbed_light_that_frees_the_carrier_eV": {"HSE06": 1.14, "DD-r²SCAN": 1.42, "HISS": 1.29, "r²SCAN": 0.75}, "direct_multiphonon_cross_section_at_300_K_cm²": {"HSE06": 5.3e-17, "DD-r²SCAN": 5.3e-17, "HISS": 5.7e-17, "r²SCAN": 2.8e-18}, "its_range_among_the_hybrids_in_decades": 0.0, "in_HSE06": {"coupling_eV_per_u½Å": 0.016, "coupling_taken_at": "v_O–v_O(-2)", "Sommerfeld_factor_at_300_K": 0.015, "coefficient_at_300_K_cm³_per_s": 4.6e-10, "cross_section_cm²": {"150 K": 1.8e-17, "450 K": 8.2e-17}, "its_activation_energy_near_300_K_eV": 0.03}}, "hole_capture": {"reaction": "v_O–v_O(-2) + h⁺ → v_O–v_O(-1)", "centre": "attractive", "energy_released_eV": {"HSE06": 5.16, "DD-r²SCAN": 5.57, "HISS": 5.91, "r²SCAN": 4.33}, "barrier_rests_on_an_extended_curve_in": "HSE06", "barrier_on_the_curves_eV": {"HSE06": "over 2.5", "DD-r²SCAN": "over 2.5", "HISS": "over 2.5", "r²SCAN": "over 2.5"}, "Marcus's_barrier_eV": {"HSE06": "over 2.5", "DD-r²SCAN": "over 2.5", "HISS": "over 2.5", "r²SCAN": "over 2.5"}, "emitted_light_eV": {"HSE06": 4.48, "DD-r²SCAN": 4.91, "HISS": 5.21, "r²SCAN": 3.72}, "its_width_at_0_K_eV": {"HSE06": 0.43, "DD-r²SCAN": 0.43, "HISS": 0.44, "r²SCAN": 0.43}, "absorbed_light_that_frees_the_carrier_eV": {"DD-r²SCAN": 6.21}, "doubts_on_the_cross_section": "In HSE06 the capture releases over three times its relaxation energy, where one vibration gives far too little, and other routes usually take over. An attractive centre often captures much faster through its hydrogen-like states.", "direct_multiphonon_cross_section_at_300_K_cm²": {"HSE06": "under 1e-24", "DD-r²SCAN": "under 1e-24", "HISS": "under 1e-24", "r²SCAN": "under 1e-24"}, "in_HSE06": {"coupling_eV_per_u½Å": 0.0082, "coupling_taken_at": "v_O–v_O(-1)", "Sommerfeld_factor_at_300_K": 18.0}}, "agreement_between_methods": {"the_level_lies": {"in the gap's upper half": "HSE06, DD-r²SCAN, HISS and r²SCAN"}, "the_lower_barrier_on_the_curves_is": {"the electron's": "HSE06, DD-r²SCAN, HISS and r²SCAN"}, "the_electron's_capture_is": {"not inverted": "HSE06, HISS and r²SCAN", "inverted": "DD-r²SCAN"}, "the_hole's_capture_is": {"inverted": "HSE06, DD-r²SCAN, HISS and r²SCAN"}, "range_of_λ_among_the_hybrids_as_percent_of_its_mean": 6}, "atoms_in_HSE06": {"orbital_that_takes_the_carrier": "By Löwdin's projections at x = 0.5 and one k-point, which can make like atoms differ, it has 29% on Zr1 (mostly d), 17% on Zr3 (mostly d), 11% on Hf1 (mostly d), 9% on Hf3 (mostly d) and 8% on Zr2 (mostly d), and 4% on the half of the atoms that is furthest from the defect.", "bonds_and_near_distances_that_change_most_Å_from_-1_to_-2": ["Zr1–Zr3 3.442 → 3.259", "Hf5–O9 3.143 → 2.973", "O10–Zr3 2.329 → 2.486", "Hf1–Zr3 3.328 → 3.176", "Hf3–Zr3 3.444 → 3.315", "O13–Zr3 2.101 → 2.216", "Hf1–O11 2.219 → 2.287", "O7–Hf4 2.273 → 2.210", "Hf3–O12 2.152 → 2.213"], "shortest_distances_between_a_vacancy's_neighbours_Å": ["Hf–Zr 3.33 → 3.18 (3.43 in the perfect crystal)", "Hf–Zr 3.31 → 3.21 (3.48 in the perfect crystal)", "Zr–Hf 3.32 → 3.33 (3.43 in the perfect crystal)", "Zr–Zr 3.44 → 3.26 (3.54 in the perfect crystal)", "Hf–Zr 3.37 → 3.36 (3.48 in the perfect crystal)", "Hf–Zr 3.44 → 3.31 (3.48 in the perfect crystal)"], "columns": "atom | place at x = 0, in Å from the defect's middle | move to x = 1, in Å | moments at x = 0 and 1, in μB | Bader charges likewise", "nearest_atoms": ["Zr1 | -0.08 1.10 -1.17 | 0.03 -0.05 0.02 | 0.40 0.00 | 2.00 1.95", "Zr2 | -2.65 -1.14 -1.24 | 0.02 0.01 0.01 | 0.07 0.00 | 2.40 2.37", "Hf1 | 0.27 -1.17 1.21 | -0.01 0.03 -0.03 | 0.07 0.00 | 1.85 1.86", "Hf2 | -2.39 1.16 1.21 | -0.01 0.01 0.00 | 0.04 0.00 | 2.17 2.16", "Zr3 | 2.52 -1.16 -1.25 | -0.12 0.05 0.08 | 0.07 0.00 | 2.46 2.16", "Hf3 | 2.93 1.18 1.25 | 0.00 -0.04 -0.04 | 0.10 0.00 | 2.55 2.33", "O1 | -1.14 -0.20 2.44 | -0.01 0.00 0.00 | 0.00 0.00 | -1.41 -1.41", "O2 | 1.50 0.18 2.44 | -0.01 0.00 0.01 | 0.00 0.00 | -1.42 -1.41", "O3 | -0.60 2.11 0.61 | 0.01 -0.02 0.01 | 0.00 0.00 | -1.41 -1.41", "O4 | 1.51 0.17 -2.50 | -0.02 0.01 -0.03 | 0.01 0.00 | -1.41 -1.41", "O5 | -1.12 -0.22 -2.50 | 0.00 0.00 -0.02 | 0.02 0.00 | -1.41 -1.41", "O6 | 2.00 -2.17 0.55 | -0.01 0.00 0.04 | 0.00 0.00 | -1.40 -1.40", "O7 | 3.94 -0.17 -0.01 | 0.06 -0.03 0.00 | 0.01 0.00 | -1.41 -1.41", "O8 | -3.95 0.18 0.01 | 0.00 0.00 0.00 | 0.01 0.00 | -1.40 -1.40", "O9 | 0.83 -2.26 -2.09 | 0.03 -0.08 -0.11 | 0.01 0.00 | -1.37 -1.37", "O10 | 4.16 -0.17 -2.56 | 0.02 0.04 -0.03 | 0.00 0.00 | -1.39 -1.38", "O11 | 0.79 -2.18 3.12 | 0.00 -0.01 0.03 | 0.01 0.00 | -1.37 -1.36", "O12 | 3.41 2.17 3.09 | -0.01 -0.01 0.02 | 0.00 0.00 | -1.37 -1.37", "O13 | 3.43 -2.89 -2.00 | 0.01 0.01 0.02 | 0.00 0.00 | -1.37 -1.38", "Hf4 | 5.53 -1.18 1.25 | 0.00 0.01 -0.01 | 0.00 0.00 | 2.77 2.77", "Hf5 | 2.90 -3.87 -3.81 | -0.01 0.04 0.04 | 0.00 0.00 | 2.78 2.77"]}, "curves_in_HSE06": {"columns": "x | Q in u½Å | the cell's energy in eV above its own minimum, of v_O–v_O(-1) | of v_O–v_O(-2). Brackets mark a point that the curve leaves out, as one charge's electrons are changing their state there or before it, and a dash one that wasn't obtained.", "points": ["-2.35 | -5.56 | 2.540 | –", "-1.75 | -4.15 | 1.409 | –", "-1.19 | -2.81 | 0.621 | (1.359)", "-0.60 | -1.43 | 0.150 | 0.797", "0.00 | 0.00 | 0.000 | 0.342", "0.25 | 0.59 | 0.024 | 0.201", "0.50 | 1.18 | 0.097 | 0.093", "0.75 | 1.78 | 0.221 | 0.024", "1.00 | 2.37 | 0.399 | 0.000", "1.61 | 3.80 | 1.087 | 0.163", "2.15 | 5.08 | 2.044 | 0.623", "2.68 | 6.35 | 3.333 | 1.416", "3.23 | 7.65 | (5.013) | 2.612"]}, "host_crystal": {"primitive_cell_Å": ["0.0000 5.0511 0.0000", "-0.0077 0.0000 5.0781", "5.2654 0.0000 -0.0080"], "supercell_matrix": [[-2, 1, -1], [1, -2, -1], [-1, -2, 1]], "nearest_image_Å": 12.5, "means_over_directions_in_r²SCAN": {"optical_permittivity": 4.88, "static_permittivity": 23.6, "mean_longitudinal_optical_phonon_meV": 83}, "masses_of_one_band_and_valley_in_HSE06": {"electron": {"density_of_states": 1.8, "harmonic_mean": 1.8}, "hole": {"density_of_states": 2.5, "harmonic_mean": 1.7}}}, "notes_on_the_results": {"notes_with_values_in_HSE06_unless_they_name_another_method": ["v_O–v_O(-1) is never the lowest charge (a negative U), by at least 0.04 eV: 0 and -2 are equal at 4.96 eV from the valence band's edge, though their lowest states and its own aren't all on one kind of site.", "This v_O–v_O(-2) lies 0.24 eV above the lowest that was found at that charge, which lies on site 2 of O's 4 kinds (2 Hf and 1 Zr at a mean 2.11 Å in the crystal) and site 3 of O's 4 kinds (2 Hf and 2 Zr at a mean 2.19 Å in the crystal). The level between the two charges' lowest states, which needs a change of site, is at 4.92 eV from the valence band's edge."]}, "run_times": ["HSE06 relaxation and search for lower electronic states in our DFT code, 4 runs (142 atoms): 31 to 46 s each on one H100.", "HSE06 in our DFT code: both charges' relaxations, the points of both curves, and the searches for lower electronic states (142 atoms): 360 s on one H100.", "HSE06 relaxation of the perfect supercell, and band edges in the primitive cell, in our DFT code (144 atoms): 24 s on one H200.", "HSE06 electron–phonon couplings with the band edges in our DFT code (142 atoms): 162 s on one H100.", "DD-r²SCAN in our DFT code: both charges' relaxations, the points of both curves, and the searches for lower electronic states (142 atoms): 460 s on one H100.", "DD-r²SCAN relaxation of the perfect supercell, and band edges in the primitive cell, in our DFT code (144 atoms): 24 s on one H200.", "HISS in our DFT code: both charges' relaxations, the points of both curves, and the searches for lower electronic states (142 atoms): 566 s on one H100.", "HISS relaxation of the perfect supercell, and band edges in the primitive cell, in our DFT code (144 atoms): 34 s on one H200.", "r²SCAN in our DFT code: both charges' relaxations, the points of both curves, and the searches for lower electronic states (142 atoms): 1,885 s on 32 vCPUs (AMD EPYC 9755).", "r²SCAN relaxation of the perfect supercell, and band edges in the primitive cell, in our DFT code (144 atoms): 17 s on 32 vCPUs (AMD EPYC)."]}